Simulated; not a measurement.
{"formula": "CaNb2F12", "space_group": "C2", "property": "Seebeck coefficient against doping and temperature", "of": {"carriers": "holes"}, "method": {"name": "Boltzmann equation at a constant relaxation time, on r²SCAN's bands with spin–orbit coupling and without rVV10", "program": "The DFT code and BoltzTraP2 26.3.1", "known_error": "In our only tests with gaps over 1 eV in r²SCAN, on three oxides and TiCoSb, whose gaps reach 2.2 eV, it fell short of all 14 measured coefficients, typically by a third. Our checks add no k-points between the lines that a note describes, so a value can occasionally be off by several times what they show, above all where many bands cross near an edge, as in a supercell."}, "notes": ["Each mass is that of one parabolic band with as many holes and the same conductivity or Seebeck coefficient.", "The values without an axis are for grains of all orientations side by side. In so low a symmetry the axes are the conductivity's principal ones, which are found anew at each doping and temperature.", "While one sign of carrier conducts, the coefficient depends on how the relaxation time changes with energy, and not on its length. The second set of values has scattering in proportion to the density of states, which in doped crystals missed measurements by more, nearly always falling short, and sometimes had the wrong sign.", "Doping only moves the Fermi level in the static crystal's bands, which is crude at 10²¹ per cm³. Phonon drag and polarons are left out, and whether the crystal can be so doped or so heated isn't calculated.", "The remaining notes are on the crystal's structure and ground state.", "The gap of a halide in r²SCAN+rVV10 is typically 25 to 35% too narrow, by our tests."], "caution": "Some of these results are doubtful; see the notes after them.", "values": {"net_doping_per_cm3": [1e+18, 1e+19, 1e+20, 1e+21], "seebeck_coefficient_microvolt_per_K": {"300 K": [869, 670, 472, 276], "600 K": [944, 745, 547, 349], "900 K": [979, 780, 582, 384]}, "seebeck_coefficient_with_scattering_by_density_of_states_microvolt_per_K": {"300 K": [838, 639, 441, 248], "600 K": [974, 776, 578, 383], "900 K": [1029, 830, 632, 434]}, "seebeck_coefficient_by_axis_microvolt_per_K": {"best conducting": {"300 K": [843, 645, 446, 248], "600 K": [918, 720, 522, 324], "900 K": [963, 765, 566, 368]}, "second": {"300 K": [919, 720, 523, 330], "600 K": [978, 780, 581, 383], "900 K": [999, 800, 602, 403]}, "third": {"300 K": [null, null, null, null], "600 K": [null, null, null, null], "900 K": [null, null, null, null]}}, "conductivity_over_relaxation_time_1e18_per_ohm_m_s": {"300 K": [0.00056, 0.0055, 0.055, 0.52], "600 K": [0.00036, 0.0036, 0.036, 0.35], "900 K": [0.00031, 0.0031, 0.031, 0.31]}, "conductivity_over_relaxation_time_by_axis_1e18_per_ohm_m_s": {"best conducting": {"300 K": [0.001, 0.01, 0.1, 0.93], "600 K": [0.00052, 0.0052, 0.052, 0.51], "900 K": [0.0004, 0.004, 0.04, 0.4]}, "second": {"300 K": [0.0004, 0.004, 0.04, 0.4], "600 K": [0.00038, 0.0038, 0.038, 0.38], "900 K": [0.00037, 0.0037, 0.037, 0.37]}, "third": {"300 K": [null, null, null, null], "600 K": [null, null, null, null], "900 K": [null, null, null, null]}}, "fermi_level_below_the_valence_band_top_eV": {"300 K": [-0.22, -0.16, -0.1, -0.03], "600 K": [-0.48, -0.36, -0.24, -0.12], "900 K": [-0.75, -0.57, -0.39, -0.21]}, "conductivity_mass_in_electron_masses": {"300 K": [51, 51, 51, 54], "600 K": [78, 78, 78, 79], "900 K": [91, 91, 92, 92]}, "seebeck_mass_in_electron_masses": {"300 K": [18, 18, 18, 18], "600 K": [16, 16, 16, 16], "900 K": [14, 14, 14, 14]}, "highest_power_factor_over_relaxation_time_1e10_W_per_m_K2_s": {"300 K": 4.0, "600 K": 4.3, "900 K": 4.5}, "doping_at_that_power_factor_per_cm3": {"300 K": 1e+21, "600 K": 1e+21, "900 K": 1e+21}, "seebeck_coefficient_at_that_power_factor_microvolt_per_K": {"300 K": 276, "600 K": 349, "900 K": 384}, "gap_of_these_bands_eV": 6.16}, "structure": {"cell": {"a": 5.071, "b": 8.723, "c": 9.766, "beta": 100.72}, "sites": [["Ca", "2a", 0, 0, 0], ["Nb", "4c", 0.0998, 0.6659, 0.2802], ["F", "4c", 0.0938, 0.8156, 0.8551], ["F", "4c", 0.1008, 0.5186, 0.8548], ["F", "4c", 0.153, 0.1639, 0.8545], ["F", "4c", 0.1852, 0.6653, 0.6256], ["F", "4c", 0.2081, 0.0067, 0.6257], ["F", "4c", 0.2106, 0.3259, 0.6254]], "relaxed_in": "r²SCAN+rVV10", "starting_structure": "a guess, made by putting other elements into another crystal's structure, and relaxing or resizing it with learned potentials"}, "ground_state": {"method": "r²SCAN+rVV10", "program": "dft", "energy_above_hull_meV_per_atom": 6, "magnetic_order": "none"}, "notes_on_the_results": {"notes": ["The holes are so heavy that they may hop rather than move in bands, which the calculation assumes.", "The bands have a gap of 6.16 eV, against a gap of 6.18 eV without spin–orbit coupling.", "Within 0.3 eV of their top, the valence bands have maxima at the zone-boundary point k = (0, 1, 0) (one valley), at Γ (one valley, 0.03 eV lower), at the zone-boundary point k = (0, 0, 0.5) (one valley, in one spin–orbit branch, 0.05 eV lower), at Γ (one valley, in one spin–orbit branch, 0.06 eV lower) and further off at other points. Here k is in the reciprocal axes of the conventional cell. Valleys with a barrier of under 15 meV between them count as one. Where the coupling parts the spins, a valley that is named for a point may lie beside it. Where two bands cross, the interpolation can make the crossing look like a valley.", "The sums count the calculated bands' states within 1.2 eV of the band edges, with BoltzTraP2's limit on the Fermi function's argument (fd._FD_XMAX) set to 60. For the second set, our script finds the mean squared velocity at each energy in bins of 0.005 meV, on up to eight randomly shifted k-meshes.", "BoltzTraP2 interpolated the bands from 388 k-points that symmetry leaves distinct, and misses further points near the edges by about 1 meV. The crystal's lattice planes lie up to 9.6 Å apart, so each k-point near a band edge was put on a line of 12 across the zone, at right angles to those planes. As a check, the sums were repeated with lines of half as many, and with a Fourier series that is smoother from one line to the next, each time with other random shifts. That changes the given tables of Seebeck coefficients and conductivities by 3% or less, with a coefficient's size taken as at least 86 μV/K and at most 500. Any that it changes by over 5%, or doesn't give, is null, as is an axis's coefficient wherever its conductivity is. So is any mass or power factor that rests on one, or itself changes by over 10%, or whose best doping isn't settled.", "The highest power factor is sought among the dopings of 10¹⁷ to 10²¹ per cm³ that give the coefficient the carriers' own sign, and leave the Fermi level within 0.5 eV of the gap. At 300, 600 and 900 K it is still rising at one of those limits.", "The remaining notes are on the crystal's structure and ground state.", "The crystal's relaxation began in space group P1 with 15 atoms in the primitive cell, and ended within 0.03 Å of the higher symmetry of space group C2."]}, "run_times": {"this_property": ["r²SCAN single point (15 atoms, 60 k-points): 12 s on 4 vCPUs (AMD EPYC).", "r²SCAN single point (15 atoms, 192 k-points): 12 s on 16 vCPUs (AMD EPYC).", "r²SCAN single point with band energies, 2 runs (15 atoms, 60 k-points): 11 s (bands at 112 k-points) and 14 s (bands at 133 k-points) on 16 vCPUs (AMD EPYC).", "r²SCAN+SOC single point with band energies, 2 runs (15 atoms, 60 k-points): 33 s (bands at 40 k-points) and 42 s (bands at 98 k-points) on 16 vCPUs.", "r²SCAN+SOC single point with band energies, 2 runs (15 atoms, 60 k-points, bands at 148 k-points): 91 to 93 s each on 16 vCPUs (Intel Xeon).", "BoltzTraP2, band interpolation and Boltzmann transport, 3 runs (15 atoms, 54 bands): from 89 s (196 irreducible k-points) to 1.7 min (388 irreducible k-points) on 4 vCPUs (AMD EPYC), summing to 4.7 min.", "BoltzTraP2, band interpolation and search for valleys (15 atoms, 54 bands, 98 irreducible k-points): 5 s on 4 vCPUs (Intel Xeon).", "Together these used 99 vCPU-minutes."]}}